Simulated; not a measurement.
{"formula": "BaTi(BO3)2", "space_group": "R-3", "property": "Seebeck coefficient against doping and temperature", "of": {"carriers": "holes"}, "method": {"name": "Boltzmann equation at a constant relaxation time, on r²SCAN's bands with spin–orbit coupling", "program": "The DFT code and BoltzTraP2 26.3.1"}, "notes": ["BoltzTraP2 interpolated the bands from 73 k-points that symmetry leaves distinct, and misses further points near the edges by about 1 meV.", "Each mass is that of one parabolic band with as many holes and the same conductivity or Seebeck coefficient.", "While one sign of carrier conducts, the coefficient depends on how the relaxation time changes with energy, and not on its length. The second set of values has scattering in proportion to the density of states, which in doped crystals missed measurements by more, nearly always falling short, and sometimes had the wrong sign.", "Doping only moves the Fermi level in the static crystal's bands, which is crude at 10²¹ per cm³. Phonon drag and polarons are left out, and whether the crystal can be so doped or so heated isn't calculated.", "The remaining notes are on the crystal's structure and ground state.", "The gap in r²SCAN is typically 20 to 30% too narrow, by our tests."], "caution": "Some of these results are doubtful; see the notes after them.", "structure": {"cell": {"a": 5.039, "c": 16.418}, "sites": [["Ba", "3a", 0, 0, 0], ["Ti", "3b", 0, 0, 0.5], ["B", "6c", 0, 0, 0.2339], ["O", "18f", 0.0239, 0.4671, 0.9035]], "relaxed_in": "r²SCAN", "starting_structure": "a measured one from the Crystallography Open Database"}, "values": {"net_doping_per_cm3": [1e+18, 1e+19, 1e+20, 1e+21], "seebeck_coefficient_microvolt_per_K": {"300 K": [643, 445, 252, 87], "600 K": [725, 527, 330, 143], "900 K": [771, 572, 375, 183]}, "seebeck_coefficient_with_scattering_by_density_of_states_microvolt_per_K": {"300 K": [584, 387, 201, 74], "600 K": [687, 489, 294, 119], "900 K": [733, 535, 337, 147]}, "seebeck_coefficient_by_axis_microvolt_per_K": {"a": {"300 K": [646, 448, 255, 88], "600 K": [727, 529, 332, 143], "900 K": [770, 572, 374, 182]}, "c": {"300 K": [569, 371, 171, -34], "600 K": [650, 452, 257, 135], "900 K": [778, 581, 390, 260]}}, "conductivity_over_relaxation_time_1e18_per_ohm_m_s": {"300 K": [0.012, 0.12, 1.1, 10], "600 K": [0.01, 0.1, 1.0, 9.7], "900 K": [0.0096, 0.096, 0.95, 9.1]}, "conductivity_over_relaxation_time_by_axis_1e18_per_ohm_m_s": {"a": {"300 K": [0.017, 0.17, 1.6, 15], "600 K": [0.015, 0.15, 1.5, 14], "900 K": [0.014, 0.14, 1.4, 13]}, "c": {"300 K": [0.0014, 0.014, 0.12, 0.27], "600 K": [0.00064, 0.0063, 0.058, 0.3], "900 K": [0.00049, 0.0049, 0.047, 0.4]}}, "fermi_level_below_the_valence_band_top_eV": {"300 K": [-0.13, -0.07, 0.0, 0.1], "600 K": [-0.31, -0.19, -0.07, 0.08], "900 K": [-0.52, -0.34, -0.16, 0.05]}, "conductivity_mass_in_electron_masses": {"300 K": [2.4, 2.4, 2.5, 2.8], "600 K": [2.7, 2.7, 2.7, 2.9], "900 K": [2.9, 2.9, 3.0, 3.1]}, "seebeck_mass_in_electron_masses": {"300 K": [3.2, 3.2, 3.2, 3.0], "600 K": [3.0, 3.0, 3.0, 2.8], "900 K": [2.9, 2.9, 2.8, 2.8]}, "highest_power_factor_over_relaxation_time_1e10_W_per_m_K2_s": {"300 K": 9.4, "600 K": 20, "900 K": 30}, "doping_at_that_power_factor_per_cm3": {"300 K": 4e+20, "600 K": 8e+20, "900 K": 1e+21}, "seebeck_coefficient_at_that_power_factor_microvolt_per_K": {"300 K": 150, "600 K": 163, "900 K": 183}, "gap_of_these_bands_eV": 2.91}, "ground_state": {"method": "r²SCAN", "program": "dft", "energy_above_hull_meV_per_atom": 0, "magnetic_order": "none"}, "notes_on_the_results": {"notes": ["The bands have a gap of 2.91 eV, against a gap of 2.91 eV without spin–orbit coupling.", "Within 0.3 eV of their top, the valence bands have maxima at the zone-boundary point k = (0, 0, 1.5) (one valley) and at Γ (one valley, 0.30 eV lower). Here k is in the reciprocal axes of the conventional cell. Valleys with a barrier of under 15 meV between them count as one.", "The values without an axis are for grains of all orientations side by side. It can conduct under 5% as well along c as it does at best, so the coefficient there is of little use.", "The highest power factor is sought among the dopings of 10¹⁷ to 10²¹ per cm³ that give the coefficient the carriers' own sign, and leave the Fermi level within 0.5 eV of the gap. At 900 K it is still rising at one of those limits."], "on_the_method": {"known_error": "In our only tests with gaps over 1 eV in r²SCAN, on three oxides and TiCoSb, whose gaps reach 2.2 eV, it fell short of all 14 measured coefficients, typically by a third."}}, "run_times": {"this_property": ["r²SCAN+SOC single point with band energies, 2 runs (10 atoms, 81 k-points): 10 s (bands at 31 k-points) and 13 s (bands at 70 k-points) on 16 vCPUs (AMD EPYC).", "BoltzTraP2, band interpolation and Boltzmann transport (10 atoms, 9 bands, 73 irreducible k-points): 6 s on 4 vCPUs (Intel Xeon).", "BoltzTraP2, band interpolation and search for valleys (10 atoms, 9 bands, 73 irreducible k-points): 2 s on 4 vCPUs (Intel Xeon).", "Together these used 6.7 vCPU-minutes."]}}